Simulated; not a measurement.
{"material": "amorphous SiO₂/largely crystalline HfO₂ with an oxide layer of 75% Dy and 25% La", "family": "dipole layers between amorphous silica and largely crystalline hafnia", "design": {"dopant": "La", "codopant": "Dy", "share": 75}, "added_cations_1e14_per_cm2": {"Dy": 5.44, "La": 1.81}, "method": "Learned potentials made this structure. NEP89 quenched the two films, and PET-MAD relaxed them, and then, with every mass set to 25 u, melted the middle of the stack at 5000 K, held it at 3200 K for 4.5 ps, cooled it to 1400 K in 9 ps and then to 100 K, and relaxed it. r²SCAN in our DFT code at 500 eV (PAW, Γ point, dipole correction) then relaxed it for up to 12 steps, towards 0.12 eV/Å. Atoms tagged 0 stayed where the potentials put them, and those tagged 2 moved as one body. The undoped stacks' and crystalline oxides' values were calculated beforehand in our DFT code, with the same PAW files. A threshold shift is the vacuum step of a blank, which is the same stack with a layer of HfO₂, less this stack's. The learned potential is poor for open 4f shells, so it melted Y in place of Dy, and only the DFT relaxation tells the two apart. There Dy is trivalent, with its 4f electrons held in the core, so their levels are left out of the gap.", "check_against_measurements": "This method missed its check: for six elements, differences between mean shifts were 0.32 V off, where 0.25 was allowed and predicting no change gives 0.44. That supports a large change's direction, and not its size. The other quantities are unchecked. Measured with Dy alone, in other stacks: about −0.25 V from a 1 nm cap, of which an unknown share reached the interface (Van Elshocht et al., Journal of Vacuum Science and Technology B 27, 209, 2009).", "limits": "There is no silicon channel, gate metal or fixed charge, and the layer was put at the interface by hand. The potentials have no explicit long-range electrostatics. PET-MAD's energies favour large dipoles more than r²SCAN's do, so it probably exaggerates differences between layers. The slab's free faces can set its gap. The melt's height is fixed by an assumed volume for each oxide, which the added thickness mostly repeats.", "note": "This is one small glass. Its step scatters from glass to glass by 0.6 to 1.2 V, depending on the layer, so only the mean of many is a prediction. A state's shares are as our DFT code divides it among the atoms, and another division would give other shares.", "caution": "Some of these results are doubtful; see the notes after them.", "zero_of_the_shifts": "The blank only adds HfO₂ to HfO₂, which should shift nothing, yet its vacuum step lies 0.26 ± 0.05 V from that of the stack with no layer, for an unknown cause. So the zero of these shifts is unsure by about that much, and those from the blank were mostly more negative than the measured ones.", "threshold_shift_of_all_cells_V": {"mean": -0.403, "standard_error": 0.076, "cells": 128, "mean_from_the_stack_with_no_layer": -0.138}, "r2SCAN": {"vacuum_step_hafnia_less_silica_eV": -0.209, "slab_gap_eV": 3.973, "highest_filled_state_shares": {"O": 0.96, "Si": 0.0, "Hf": 0.04, "Dy": 0.0, "La": 0.0}, "lowest_empty_state_shares": {"O": 0.67, "Si": 0.16, "Hf": 0.03, "Dy": 0.11, "La": 0.02}, "threshold_shift_V": -1.79, "largest_force_left_eV_per_angstrom": 0.576, "dopants": {"Dy": {"effective_coordination_number": 4.62, "oxygen_bond_angstrom": 2.215, "share_of_its_oxygens_on_Si": 0.54, "share_of_its_oxygens_on_Hf": 0.54}, "La": {"effective_coordination_number": 5.36, "oxygen_bond_angstrom": 2.423, "share_of_its_oxygens_on_Si": 0.3, "share_of_its_oxygens_on_Hf": 0.5}}, "Si_O_Si_bridges": 40, "oxygens_on_one_Si": 16, "O_O_bonds": 0}, "HSE06_on_that_structure": {"vacuum_step_hafnia_less_silica_eV": -0.246, "slab_gap_eV": 4.974}, "structure_from_the_learned_potentials": {"cell_angstrom": [10.5, 10.5, 29.0], "elements": "O O O O Si O O Si O O O Si O O Si O O Si O O O O O O O O O O Si O Si O Si O O Si O Si O O O O Si O Si O O Si O O Si Si Si O O Si O O O O O Si Si O Si Si O Si Si Si O O O O O O O O O O O Hf Hf O Hf Hf O O O O O O O O O O O O O Hf O Hf O Hf O O O Hf O O O O Hf O O O O O Hf O Hf O Hf Hf Hf Hf Hf Hf Hf Hf O O O Hf Hf O O Hf O O O Hf O Hf O O O Dy O O O O O La La Dy Dy Dy O O Dy O O Dy", "tags": "10111101010011110011001101001001100010001001010101010111000000010100100111211111222121211122212122222212121112221111221211211111212212222222111211111111111111111111", "positions_angstrom": [[0.537, 2.82, 12.065], [8.316, 8.392, 5.301], [4.147, 2.148, 9.515], [1.417, 9.704, 9.235], [3.886, 3.629, 10.175], [8.749, 7.424, 12.209], [6.318, 6.711, 5.123], [3.526, 0.086, 19.047], [1.421, 1.264, 5.377], [6.198, 0.699, 10.119], [6.534, 1.057, 5.802], [5.37, 5.598, 5.814], [3.855, 9.916, 10.063], [4.307, 4.946, 9.307], [7.308, 10.228, 10.879], [2.251, 3.952, 10.409], [9.181, 1.003, 5.443], [1.27, 0.757, 8.674], [7.172, 6.65, 15.356], [2.763, 3.413, 16.291], [0.269, 9.429, 5.577], [5.67, 9.144, 5.609], [6.888, 5.375, 11.521], [3.256, 7.485, 8.964], [2.613, 5.385, 7.418], [6.612, 3.496, 13.38], [7.86, 4.992, 7.979], [8.038, 2.604, 7.159], [5.791, 4.604, 12.492], [3.978, 0.631, 5.577], [2.709, 4.539, 6.033], [8.993, 5.992, 10.072], [2.642, 8.781, 9.853], [3.137, 3.019, 6.33], [5.168, 0.045, 7.875], [8.206, 8.943, 8.202], [2.038, 8.158, 11.226], [0.126, 0.5, 5.96], [1.202, 4.577, 5.441], [2.591, 0.856, 7.747], [0.258, 0.476, 13.123], [9.595, 8.329, 7.623], [6.825, 8.054, 5.884], [4.941, 5.714, 13.3], [2.78, 1.459, 6.246], [4.725, 3.772, 11.539], [8.992, 4.563, 5.639], [8.434, 5.966, 11.653], [10.44, 6.802, 5.649], [1.36, 2.281, 14.527], [10.389, 5.257, 6.122], [1.374, 1.638, 12.958], [3.793, 6.082, 8.258], [6.498, 9.542, 12.073], [9.938, 3.72, 9.808], [1.717, 3.907, 15.079], [3.939, 5.173, 5.146], [8.042, 10.459, 7.636], [7.034, 8.044, 7.513], [0.086, 0.824, 7.572], [4.993, 6.322, 7.215], [9.786, 8.22, 6.008], [7.77, 4.099, 6.629], [7.997, 9.127, 9.797], [9.235, 4.966, 8.848], [4.781, 0.602, 9.362], [6.305, 4.276, 5.971], [5.329, 0.082, 6.252], [0.824, 3.175, 10.491], [7.97, 1.132, 6.524], [10.423, 5.112, 7.756], [2.803, 1.145, 12.549], [4.54, 5.492, 18.006], [9.856, 3.806, 20.169], [5.768, 7.167, 23.823], [9.861, 7.207, 20.12], [4.664, 7.045, 20.121], [7.493, 5.908, 18.727], [4.77, 0.474, 20.02], [3.688, 8.062, 13.78], [8.53, 1.916, 22.061], [1.81, 8.912, 23.449], [4.396, 0.164, 22.35], [3.85, 9.29, 18.099], [9.644, 3.666, 22.35], [5.796, 5.41, 19.741], [5.808, 5.41, 21.867], [9.993, 5.355, 18.146], [5.922, 8.948, 15.086], [8.082, 0.254, 16.136], [8.209, 7.162, 23.876], [2.958, 0.163, 23.874], [3.281, 5.414, 22.062], [10.372, 1.074, 17.046], [0.517, 7.165, 23.821], [2.144, 4.281, 19.143], [5.768, 3.663, 23.825], [0.56, 8.912, 21.864], [2.958, 3.663, 23.877], [1.809, 5.413, 23.449], [8.209, 0.163, 23.874], [7.062, 8.912, 23.451], [2.217, 10.204, 19.88], [1.81, 1.911, 23.45], [0.013, 8.807, 17.923], [0.558, 5.414, 21.863], [9.709, 10.335, 20.019], [0.71, 8.977, 19.831], [9.597, 7.152, 16.19], [3.281, 1.915, 22.061], [8.532, 8.913, 22.06], [8.529, 5.414, 22.059], [0.975, 8.0, 15.748], [2.7, 7.23, 16.515], [0.365, 4.538, 15.58], [3.153, 1.418, 18.153], [8.209, 3.665, 23.877], [5.808, 1.905, 21.868], [3.494, 7.318, 18.431], [0.558, 1.904, 21.865], [3.624, 3.54, 18.144], [5.488, 2.634, 17.879], [7.061, 1.912, 23.452], [9.042, 7.185, 18.218], [7.763, 8.589, 15.625], [0.667, 5.31, 19.795], [9.02, 0.12, 18.111], [8.518, 3.929, 18.596], [4.395, 3.664, 22.354], [6.11, 2.081, 19.725], [2.958, 7.163, 23.875], [5.809, 8.911, 21.867], [4.621, 3.643, 20.107], [9.646, 0.164, 22.348], [7.061, 5.413, 23.452], [3.281, 8.913, 22.06], [0.518, 3.665, 23.819], [4.396, 7.165, 22.351], [5.768, 0.164, 23.823], [0.517, 0.164, 23.821], [1.326, 9.929, 15.485], [9.901, 0.642, 15.117], [7.124, 3.804, 20.039], [9.646, 7.164, 22.348], [2.442, 4.741, 13.947], [4.617, 1.068, 15.104], [0.927, 7.446, 13.845], [2.732, 1.043, 16.026], [7.894, 1.707, 18.722], [8.471, 0.707, 11.423], [9.321, 9.258, 14.477], [7.87, 8.774, 17.711], [7.999, 3.868, 16.646], [6.639, 2.144, 15.724], [4.617, 10.074, 13.208], [8.896, 5.166, 15.08], [8.556, 2.672, 12.39], [4.981, 6.98, 15.112], [9.108, 4.872, 12.685], [1.843, 7.17, 19.439], [2.687, 6.532, 12.759], [1.095, 1.726, 9.878], [8.836, 2.185, 14.404], [10.309, 8.813, 12.509]]}, "structure_after_r2SCAN": {"cell_angstrom": [10.5, 10.5, 29.0], "elements": "O O O O Si O O Si O O O Si O O Si O O Si O O O O O O O O O O Si O Si O Si O O Si O Si O O O O Si O Si O O Si O O Si Si Si O O Si O O O O O Si Si O Si Si O Si Si Si O O O O O O O O O O O Hf Hf O Hf Hf O O O O O O O O O O O O O Hf O Hf O Hf O O O Hf O O O O Hf O O O O O Hf O Hf O Hf Hf Hf Hf Hf Hf Hf Hf O O O Hf Hf O O Hf O O O Hf O Hf O O O Dy O O O O O La La Dy Dy Dy O O Dy O O Dy", "tags": "10111101010011110011001101001001100010001001010101010111000000010100100111211111222121211122212122222212121112221111221211211111212212222222111211111111111111111111", "positions_angstrom": [[0.634, 2.836, 11.977], [8.316, 8.392, 5.301], [4.184, 2.146, 9.465], [1.37, 9.708, 9.231], [3.939, 3.626, 10.135], [8.777, 7.456, 12.206], [6.318, 6.711, 5.123], [3.742, 0.11, 18.703], [1.421, 1.264, 5.377], [6.052, 0.525, 10.273], [6.534, 1.057, 5.802], [5.37, 5.598, 5.814], [3.798, 9.874, 10.003], [4.359, 4.956, 9.28], [7.552, 10.456, 10.762], [2.317, 4.004, 10.334], [9.181, 1.003, 5.443], [1.27, 0.757, 8.674], [7.314, 6.679, 15.128], [2.964, 3.392, 15.914], [0.269, 9.429, 5.577], [5.67, 9.144, 5.609], [6.913, 5.459, 11.472], [3.245, 7.496, 8.892], [2.613, 5.385, 7.418], [6.777, 3.461, 13.199], [7.86, 4.992, 7.979], [8.038, 2.604, 7.159], [5.879, 4.584, 12.429], [3.978, 0.631, 5.577], [2.709, 4.539, 6.033], [9.0, 6.069, 10.001], [2.599, 8.754, 9.786], [3.137, 3.019, 6.33], [5.168, 0.045, 7.875], [8.206, 8.943, 8.202], [2.0, 8.044, 11.104], [0.126, 0.5, 5.96], [1.202, 4.577, 5.441], [2.591, 0.856, 7.747], [0.386, 0.4, 12.763], [9.595, 8.329, 7.623], [6.825, 8.054, 5.884], [5.019, 5.599, 13.324], [2.78, 1.459, 6.246], [4.816, 3.768, 11.466], [8.992, 4.563, 5.639], [8.465, 6.029, 11.581], [10.44, 6.802, 5.649], [1.481, 2.145, 14.299], [10.389, 5.257, 6.122], [1.51, 1.571, 12.699], [3.793, 6.082, 8.258], [7.242, 10.005, 12.266], [9.972, 3.782, 9.819], [1.843, 3.814, 14.749], [3.939, 5.173, 5.146], [8.042, 10.459, 7.636], [7.034, 8.044, 7.513], [0.086, 0.824, 7.572], [4.993, 6.322, 7.215], [9.786, 8.22, 6.008], [7.77, 4.099, 6.629], [8.039, 9.163, 9.797], [9.235, 4.966, 8.848], [4.736, 0.572, 9.354], [6.305, 4.276, 5.971], [5.329, 0.082, 6.252], [0.89, 3.239, 10.429], [7.97, 1.132, 6.524], [10.423, 5.112, 7.756], [2.948, 1.138, 12.278], [4.76, 5.521, 17.635], [10.105, 3.815, 19.814], [6.011, 7.186, 23.454], [10.09, 7.228, 19.768], [4.896, 7.058, 19.761], [7.703, 5.912, 18.395], [4.997, 0.479, 19.667], [4.031, 8.087, 13.345], [8.773, 1.935, 21.692], [2.053, 8.932, 23.081], [4.64, 0.183, 21.981], [4.068, 9.313, 17.753], [9.887, 3.685, 21.981], [6.007, 5.408, 19.384], [6.051, 5.43, 21.498], [10.203, 5.371, 17.81], [6.148, 9.023, 14.812], [8.33, 0.234, 15.818], [8.452, 7.181, 23.507], [3.201, 0.182, 23.505], [3.524, 5.433, 21.693], [10.594, 1.083, 16.762], [0.76, 7.185, 23.453], [2.382, 4.344, 18.764], [6.011, 3.682, 23.456], [0.803, 8.931, 21.496], [3.201, 3.682, 23.509], [2.052, 5.432, 23.081], [8.452, 0.182, 23.505], [7.305, 8.932, 23.082], [2.436, 10.232, 19.538], [2.053, 1.93, 23.081], [0.257, 8.803, 17.547], [0.801, 5.433, 21.494], [9.936, 10.333, 19.666], [0.943, 8.99, 19.474], [9.76, 7.111, 15.901], [3.524, 1.934, 21.692], [8.775, 8.932, 21.692], [8.772, 5.434, 21.691], [1.137, 8.073, 15.546], [2.929, 7.282, 16.177], [0.511, 4.426, 15.31], [3.38, 1.446, 17.819], [8.452, 3.684, 23.508], [6.051, 1.924, 21.499], [3.722, 7.336, 18.102], [0.801, 1.924, 21.497], [3.837, 3.579, 17.757], [5.695, 2.656, 17.513], [7.304, 1.931, 23.083], [9.222, 7.18, 17.905], [7.988, 8.59, 15.319], [0.898, 5.336, 19.436], [9.224, 0.13, 17.789], [8.754, 3.927, 18.28], [4.638, 3.684, 21.985], [6.312, 2.098, 19.365], [3.201, 7.182, 23.506], [6.052, 8.93, 21.498], [4.834, 3.656, 19.729], [9.89, 0.184, 21.98], [7.304, 5.432, 23.083], [3.524, 8.933, 21.691], [0.761, 3.684, 23.45], [4.639, 7.184, 21.982], [6.011, 0.184, 23.454], [0.76, 0.183, 23.453], [1.608, 9.945, 15.162], [10.147, 0.647, 14.842], [7.336, 3.807, 19.692], [9.889, 7.183, 21.979], [2.465, 4.564, 13.503], [4.845, 1.071, 14.743], [1.168, 7.371, 13.671], [2.987, 1.03, 15.709], [8.095, 1.71, 18.376], [8.574, 1.194, 10.656], [9.71, 9.181, 14.355], [8.077, 8.784, 17.402], [8.205, 3.865, 16.342], [6.872, 2.111, 15.421], [4.975, 10.139, 12.905], [9.077, 5.203, 14.846], [8.71, 2.755, 12.16], [5.144, 7.105, 14.921], [9.204, 4.912, 12.518], [2.072, 7.195, 19.092], [2.86, 6.482, 12.598], [1.17, 1.808, 9.797], [9.04, 2.141, 14.114], [10.53, 8.682, 12.349]]}, "notes_on_the_results": {"known_limit": "Where our DFT code holds a lanthanide's 4f shell in the core, it uses pslibrary's PAW files with an added f projector. That projector was set by agreement with VASP, so a repeat in VASP isn't wholly independent. "}, "run_times": ["melt and quench of 2 cells with the learned potential PET-MAD, 64 runs (164 atoms): 2,496 to 7,906 s each on 4 vCPUs (AMD EPYC, Intel Xeon).", "r²SCAN relaxation in our DFT code, 128 runs (164 atoms): 144 to 1,318 s each on 16 vCPUs (AMD EPYC, Intel Xeon).", "HSE06 single point in our DFT code, 4 runs (164 atoms): 440 to 667 s each on 16 vCPUs (AMD EPYC)."]}